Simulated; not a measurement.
{"formula": "C5H9NO4", "space_group": "Ibam", "property": "Bader charges", "method": {"name": "r²SCAN+rVV10, with Bader's analysis of the density", "program": "our DFT code", "known_error": "In our tests on over 100 crystals, our DFT code's and VASP's mean charges of an element differed by 0.01 e in the median, and by about 0.3 e at most, in perchlorates, where our DFT code's match a calculation with all the electrons."}, "notes": ["Sites are numbered by element in the order of the structure's list, and are given only where an element's atoms differ by 0.05 e or more.", "A Bader charge is not an oxidation state: in a salt it's usually smaller, and in an alloy it also counts how the atoms share the space.", "Our own script averages the atoms' charges, and gives any maximum of the density on a bond between two like atoms of a non-metal or metalloid to those atoms.", "The remaining notes are on the crystal's structure and ground state.", "In a crystal of molecules, the gap in r²SCAN+rVV10 was typically 35 to 45% narrower than by G₀W₀ in our tests."], "values": {"mean_charges_e": {"C": 0.65, "H": 0.34, "O": -1.27, "N": -1.18}, "charges_of_unlike_sites_e": {"C1": -0.01, "C2": -0.03, "C3": 1.68, "C4": 1.66, "C5": -0.06, "H1": 0.09, "H2": 0.09, "H3": 0.65, "H4": 0.51, "H5": 0.5, "H6": 0.08}, "mean_basin_volumes_Å3": {"C": 8.2, "H": 4.3, "O": 16.9, "N": 14.3}}, "structure": {"cell": {"a": 10.66, "b": 18.572, "c": 6.723}, "sites": [["C", "8j", 0.1783, 0.1889, 0], ["C", "8j", 0.1898, 0.3222, 0], ["C", "8j", 0.2409, 0.6223, 0], ["C", "8j", 0.2425, 0.8915, 0], ["C", "8j", 0.2476, 0.2584, 0], ["H", "8j", 0.0881, 0.3262, 0], ["H", "8j", 0.1505, 0.7561, 0], ["H", "8j", 0.2559, 0.5175, 0], ["H", "16k", 0.057, 0.4683, 0.1628], ["H", "16k", 0.0549, 0.033, 0.3374], ["H", "16k", 0.1155, 0.1847, 0.1288], ["O", "8j", 0.1265, 0.6217, 0], ["O", "8j", 0.125, 0.8951, 0], ["O", "8j", 0.1871, 0.4478, 0], ["O", "8j", 0.1893, 0.0635, 0], ["N", "4a", 0, 0, 0.25], ["N", "4b", 0.5, 0, 0.25]], "relaxed_in": "r²SCAN+rVV10", "starting_structure": "a measured one from the Crystallography Open Database"}, "ground_state": {"method": "r²SCAN+rVV10", "program": "our DFT code", "energy_above_hull_meV_per_atom": 127, "magnetic_order": "none"}, "notes_on_the_results": {"notes": ["The basins leave out 3% of the cell, where the density is under 0.001 electrons per bohr³.", "The remaining notes are on the crystal's structure and ground state.", "Its volume ends 7% smaller and its cell's c ends 8% shorter than in the measured structure from which it began. The calculation leaves out thermal and zero-point expansion."]}, "run_times": {"this_property": ["Our DFT code, r²SCAN+rVV10 single point with Bader charges (76 atoms, 72 k-points): 33 s on 16 vCPUs (Intel Xeon)."]}}